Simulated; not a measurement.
{"formula": "Cu2FeSbO6", "space_group": "P1", "property": "relaxed structure and formation energy", "method": {"name": "r²SCAN+U (U = 2.5 eV on Fe)", "program": "dft", "known_error": "On oxides and halides with a U in our tests, it missed measured formation enthalpies by 0.03 eV per atom and volumes by 1% on average. Its competing phases and elements may have used any of our builds. Put on one zero, their energies agreed within 0.13 meV per atom in nine of ten, but about one magnetic run in fifty ended in another state."}, "notes": ["A learned potential took the relaxation's first steps, and DFT finished it. No distortion of lower symmetry was looked for, except any that an order of spins or orbitals brings, so the crystal may be unstable against one.", "The values with spin–orbit coupling rest on a further run, with no atom moved and the spins started along c. All the others leave it out.", "The hull is built from a list of measured and predicted phases of these elements, in the same method. Most of those were relaxed by a learned potential and then loosely by DFT, which in a few left the potential's cell as it was.", "The energies of the metals with a U, and of O₂, F₂ and Cl₂, each have a shift that is fitted to measured formation enthalpies.", "A label such as Cu1 counts that element's sites, in the structure's order.", "The formation energy is relative to fcc Cu, Fe's fitted energy, rhombohedral Sb and O₂'s fitted energy.", "r²SCAN binds monovalent Cu in oxides too weakly against divalent Cu and the metal, by about 0.1 eV for each Cu atom in our test against measurement. So it makes Cu₂O unstable against CuO and Cu, though the real one is stable.", "Its gap is called direct or indirect in the zone of the magnetic cell, which is twice as large as the crystal's primitive cell and folds its bands.", "r²SCAN+U can choose the wrong magnetic order, or give one to a crystal that really has none."], "caution": "Some of these results are doubtful; see the notes after them.", "values": {"formation_energy_eV_per_atom": -1.266, "energy_above_hull_meV_per_atom": 88, "band_gap_eV": 0.79, "gap_is_direct": false, "least_direct_gap_eV": 0.82, "density_g_per_cm3": 6.27, "volume_Å3_per_atom": 10.61, "magnetic_order": "antiferromagnetic", "kind_of_order_is_decided_in_this_method": true, "net_moment_μB_per_formula_unit": 0.0, "formation_energy_with_spin_orbit_eV_per_atom": -1.262, "band_gap_with_spin_orbit_eV": 0.77, "dimensions_of_bonding": 3, "is_polar": true, "nearest_neighbours_Å": {"Cu–O": 1.93, "Fe–O": 1.94, "Sb–O": 1.95}, "neighbours": {"Cu1": "6 O at 1.93 to 2.30 Å [CuO₆ octahedron, uneven bonds, angles 80 to 104°]", "Cu2": "6 O at 1.94 to 2.41 Å [CuO₆ octahedron, uneven bonds, angles 76 to 106°]", "Fe": "6 O at 1.94 to 2.25 Å [FeO₆ octahedron, uneven bonds, angles 74 to 102°]", "Sb": "6 O at 1.95 to 2.07 Å [SbO₆ octahedron, angles 78 to 100°]", "O1, O4 and O6": "1 Fe at 1.98 to 2.12 Å, 2 Cu at 1.99 to 2.19 Å and 1 Sb at 1.97 to 2.07 Å", "O2": "1 Sb at 1.98 Å, 2 Cu at 2.01 and 2.05 Å and 1 Fe at 2.25 Å", "O3 and O5": "2 Cu (1 at 1.93 to 1.94 and 1 at 2.30 to 2.41 Å), 1 Fe at 1.94 to 2.08 Å and 1 Sb at 1.95 to 2.02 Å"}, "shortest_distances_of_other_pairs_Å": {"Cu–Sb": 2.84, "Cu–Fe": 2.85, "Fe–Sb": 3.64, "Cu–Cu": 3.64}, "lowest_mixture_of_other_formulas": [{"formula": "FeSbO4", "space_group": "I4_1md", "share_of_atoms": 0.6, "formation_energy_eV_per_atom": -1.694, "structure_is_from": "the Materials Project"}, {"formula": "CuO", "space_group": "C2/c", "share_of_atoms": 0.4, "formation_energy_eV_per_atom": -0.845, "structure_is_from": "the Materials Project"}], "energy_above_that_mixture_meV_per_atom": 88}, "structure": {"cell": {"a": 5.097, "b": 5.168, "c": 5.404, "alpha": 88.09, "beta": 62.31, "gamma": 60.48}, "sites": [["Cu", "1a", 0, 0, 0], ["Cu", "1a", 0.0161, 0.4887, 0.481], ["Fe", "1a", 0.5815, 0.2097, 0.6137], ["Sb", "1a", 0.605, 0.6977, 0.0927], ["O", "1a", 0.0987, 0.5807, 0.788], ["O", "1a", 0.116, 0.7985, 0.2981], ["O", "1a", 0.4602, 0.9393, 0.8294], ["O", "1a", 0.5337, 0.0653, 0.2826], ["O", "1a", 0.7669, 0.4369, 0.3246], ["O", "1a", 0.7759, 0.3124, 0.8121]], "relaxed_in": "r²SCAN+U (U = 2.5 eV on Fe)", "before_relaxation": {"source": "a calculated one from the Alexandria database", "space_group": "R3", "cell": {"a": 5.196, "c": 14.004}, "sites": [["Cu", "3a", 0, 0, 0], ["Cu", "3a", 0, 0, 0.4942], ["Fe", "3a", 0, 0, 0.2047], ["Sb", "3a", 0, 0, 0.6992], ["O", "9b", 0.0375, 0.3536, 0.7691], ["O", "9b", 0.0371, 0.6778, 0.2712]]}}, "notes_on_the_results": {"notes": ["The crystal's relaxation began in space group R3 with 10 atoms in the primitive cell, and didn't keep that symmetry.", "Through its 6 O, Cu1 shares a face with 1 Fe, edges with 3 Sb, and corners with 6 Cu (Cu–O–Cu 124 to 133°) and 3 Fe. Through its 6 O, Cu2 shares a face with 1 Sb, edges with 3 Fe, and corners with 6 Cu (Cu–O–Cu 124 to 133°) and 3 Sb. Through its 6 O, Fe shares a face with 1 Cu, edges with 3 Cu, and corners with 3 Cu and 6 Sb. Through its 6 O, Sb shares a face with 1 Cu, edges with 3 Cu, and corners with 3 Cu and 6 Fe.", "No other structure of this formula was found to lie lower.", "Against the structure on which the magnetic orders were first compared, the lowest one's relaxation strains the crystal by up to 3.8% and shifts atoms by up to 0.14 Å.", "Occupations of the d shells' natural orbitals, out of 1 for each spin, with U = 2.5 eV on Fe: Fe, majority 1.00 × 3, 0.99 × 2 and minority 0.25, 0.24, 0.11, 0.09 × 2.", "The crystal has moments on Cu, which has no U, and in our tests on such compounds the gap in r²SCAN+U was typically a third of HSE06's."]}, "run_times": {"relaxation_and_ground_state": ["The learned potential PET-OMat, first guess at the structure, which DFT may not use (10 atoms): 12 s on 4 vCPUs (AMD EPYC).", "r²SCAN+U single point, 11 runs (10 atoms): from 13 s (98 k-points, spin-polarised) to 28 s (400 k-points, spin-polarised, light settings) on 4 vCPUs (AMD EPYC), summing to 3.7 min.", "r²SCAN+U single point, 26 runs (spin-polarised): from 11 s (20 atoms, 196 k-points, light settings) to 77 s (20 atoms, 160 k-points, light settings) on 16 vCPUs (AMD EPYC), summing to 16 min.", "r²SCAN+U search for the lowest filling of the orbitals (10 atoms, 3×3×3 k-mesh, spin-polarised, light settings): 22 s on 4 vCPUs (AMD EPYC).", "r²SCAN+U relaxation, 6 runs (spin-polarised): from 16 s (10 atoms, 432 k-points, 5 steps) to 5.5 min (20 atoms, 192 k-points, 9 steps) on 16 vCPUs, summing to 12 min.", "r²SCAN+U single point with band energies, 4 runs (20 atoms, spin-polarised): from 20 s (60 k-points, bands at 15 k-points) to 2.6 min (216 k-points, bands at 305 k-points) on 16 vCPUs (AMD EPYC), summing to 4.5 min.", "r²SCAN+U+SOC single point with band energies (20 atoms, 60 k-points, bands at 15 k-points): 3.0 min on 16 vCPUs (AMD EPYC).", "Together these used 9.8 vCPU-hours."]}}